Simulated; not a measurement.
{"formula": "Ce2YRu2", "space_group": "C2/c", "property": "electric field gradients and quadrupole couplings", "method": {"name": "r²SCAN", "program": "dft", "known_error": "In our tests on 74 crystals, 83 quadrupole couplings of various elements lay typically 10% from the measured ones, and within 25% four times in five, though small ones can be far off."}, "notes": ["The gradients are for atoms at rest. Vzz is the tensor's principal value of largest size. A coupling is the size of eQVzz/h, for the isotope's tabulated quadrupole moment Q (Stone, IAEA, INDC(NDS)-0833, 2021).", "Spin–orbit coupling is left out, which can move the gradients at and beside Ce. In our tests it moved some heavy elements' by next to nothing, and Bi's in Bi₂Se₃ by over half.", "The remaining notes are on the crystal's structure and ground state.", "r²SCAN leaves the 4f electron of trivalent Ce at the Fermi level, which can make an insulator a metal. A partly filled 4f shell has several states in r²SCAN, and a calculation can end in one that is up to 0.1 eV per atom above the lowest."], "caution": "Some of these results are doubtful; see the notes after them.", "structure": {"cell": {"a": 9.155, "b": 7.895, "c": 6.334, "beta": 98.96}, "sites": [["Ce", "8f", 0.1657, 0.0598, 0.4477], ["Y", "4e", 0, 0.6293, 0.25], ["Ru", "8f", 0.1492, 0.2686, 0.1915]], "relaxed_in": "r²SCAN", "starting_structure": "a guess, made by putting other elements into another crystal's structure, and relaxing or resizing it with learned potentials"}, "values": {"sites": {"Ce": {"Vzz_1e21_V_per_m2": null}, "Y": {"Vzz_1e21_V_per_m2": 6.31, "asymmetry": 0.21}, "Ru": {"Vzz_1e21_V_per_m2": 15.3, "asymmetry": 0.84, "Vzz_axis": "towards a neighbouring Ce", "isotope": "101Ru", "quadrupole_coupling_size_MHz": 170, "highest_NQR_line_MHz": 46.1}}}, "ground_state": {"method": "r²SCAN", "program": "dft", "energy_above_hull_meV_per_atom": 12, "magnetic_order": "none"}, "notes_on_the_results": {"notes": ["In 10²¹ V/m², Vzz comes out as +21.5 (asymmetry 0.57) at Ce. That isn't given as a value, since the f shell may be partly filled, and this calculation can't be relied on for which of its orbitals are filled.", "By Löwdin's projections, Ru's d orbitals hold 7.36 electrons, and dxy + dx²−y² − (dxz + dyz)/2 − dz² is +0.10, with z along the axis of Vzz. These counts move charge from anions to cations, so they compare only between sites with like neighbours, and to about 0.03 electron. A positive imbalance makes Vzz more positive, but uneven p orbitals, which aren't counted, often outweigh it.", "At Y, a coarser mesh of k-points may change the gradient by up to a quarter, or by 0.04 × 10²¹ V/m² where it is small.", "Where the asymmetry is near 1, Vzz's sign and axis say little."]}, "run_times": {"this_property": ["r²SCAN single point with electric field gradients, 2 runs (10 atoms): 96 s (864 k-points) and 3.3 min (1,890 k-points) on 16 vCPUs (Intel Xeon).", "r²SCAN single point (10 atoms, 384 k-points): 81 s on 16 vCPUs (Intel Xeon).", "Together these used 1.7 vCPU-hours."]}}